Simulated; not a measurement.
{"formula": "AgCrF6", "space_group": "P-1", "property": "refractive index and optical absorption", "method": {"name": "r²SCAN+U+rVV10 by independent particles, moved to HSE06's gap, without excitons, local fields, phonons or spin–orbit coupling", "program": "dft", "known_error": "We have no test on magnets, and in our tests on 54 other crystals with direct gaps over 1.2 eV, it missed the refractive index measured below the gap by 3% on average."}, "notes": ["The onsets share the error of HSE06's gap. In our tests on 44 magnetic insulators of 3d metals, HSE06 missed the measured gap, mostly an edge of absorption, by 0.7 eV on average, and was usually too wide.", "Coordinates of k are in the reciprocal axes of the conventional cell.", "The remaining notes are on the crystal's structure and ground state.", "r²SCAN+U+rVV10 can choose the wrong magnetic order, or give one to a crystal that really has none.", "With a U, an order of the d orbitals can distort a crystal far more than it really does."], "caution": "Some of these results are doubtful; see the notes after them.", "structure": {"cell": {"a": 4.845, "b": 4.95, "c": 5.362, "alpha": 113.64, "beta": 91.51, "gamma": 118.93}, "sites": [["Ag", "1a", 0, 0, 0], ["Cr", "1f", 0.5, 0, 0.5], ["F", "2i", 0.1284, 0.5903, 0.2852], ["F", "2i", 0.2753, 0.1542, 0.7207], ["F", "2i", 0.4389, 0.1729, 0.2652]], "relaxed_in": "r²SCAN+U+rVV10 (U = 1 eV on Cr)", "starting_structure": "a calculated one from the Alexandria database"}, "values": {"refractive_index_at_long_wavelengths": 1.96, "electronic_permittivity": 3.85, "refractive_index_at_589_nm": 2.19, "refractive_index_at_589_nm_by_polarisation": {"at 4° from b": 2.07, "at 43° from c": 2.15, "at 58° from a": 2.34}, "birefringence_at_long_wavelengths": 0.204, "birefringence_at_589_nm": 0.274, "abbe_number": null, "onset_of_direct_absorption_at_1_per_μm_eV": 2.56, "onset_above_band_gap_eV": 0.12, "onset_of_direct_absorption_at_10_per_μm_eV": 2.7, "direct_absorption_at_589_nm_per_μm": 0, "efficiency_of_an_ideal_solar_cell_0.5_μm_thick_by_direct_absorption_percent": 10.5}, "ground_state": {"method": "r²SCAN+U+rVV10", "program": "dft", "energy_above_hull_meV_per_atom": 0, "magnetic_order": "ferrimagnetic"}, "notes_on_the_results": {"notes": ["Every transition is moved up by 1.84 eV, which makes the least direct gap 2.56 eV, as in HSE06. The band gap in HSE06 is 2.44 eV, and without phonons nothing is absorbed between the two.", "The transition across r²SCAN+U+rVV10's least direct gap, at a point near k = (0.31, 0.06, 0.37), is weak: its Kane energy 2|p|²/m is 0.03 eV, as a mean over polarisations. No transition at that point up to 3.0 eV higher has a mean Kane energy of 1 eV.", "The polarisations' onsets lie close together: their spread, from where one reaches 1 per μm to where all do, is 0.08 eV.", "Up to 10 eV, the mean ε₂, smoothed by 0.1 eV, has 5 peaks, of which the lowest in energy and the most prominent are 5.8 at 3.1 eV, 1.3 at 4.3 eV, 2.8 at 5.1 eV and 3.0 at 7.1 eV.", "The mean index rises by 0.4693 from 656 to 486 nm, for an Abbe number of 2.5, which doesn't count, since the crystal absorbs at or near those wavelengths.", "Sunlight (AM1.5G) offers 7.0 mA/cm² above the band gap of 2.44 eV, of which a film 500 nm thick on a mirror, with no reflection at its front, absorbs 5.4 by direct transitions. With only the radiative loss of a perfect absorber with that gap, a film's efficiency would be 10.5%. That is as uncertain as the absorption near the edge.", "The shift exceeds the gap that it corrects, so the strength of the absorption near the edge is uncertain. Where that absorption is strong, the index is uncertain too, even at long wavelengths. In a magnet one shift for all transitions is crude, and those within an ion's own shell, which colour many such crystals, are missing.", "The remaining notes are on the crystal's structure and ground state.", "The crystal's relaxation began in space group C2/m with 8 atoms in the primitive cell, and didn't keep that symmetry.", "The crystal has moments on Ag, which has no U, and in our tests on such compounds the gap in r²SCAN+U+rVV10 was typically a third of HSE06's."]}, "run_times": {"this_property": ["HSE06 single point with band energies (8 atoms, 80 k-points, bands at 9 k-points, spin-polarised): 27 s on 16 vCPUs (AMD EPYC).", "r²SCAN+U+rVV10 single point with independent-particle optics (8 atoms, 432 k-points, 66 bands, k·p interpolation between the k-points, spin-polarised): 38 s on 16 vCPUs (AMD EPYC).", "r²SCAN+U+rVV10 single point with independent-particle optics (8 atoms, 432 k-points, 1 k-point for the optics, 16 empty bands, spin-polarised): 38 s on 16 vCPUs (AMD EPYC).", "Together these used 27 vCPU-minutes."]}}